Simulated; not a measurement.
{"formula": "Ca3SnO", "space_group": "Pm-3m", "property": "point defect", "of": {"defect": "B on Sn's site"}, "method": {"name": "r²SCAN supercell at one k-point, searched from several starting structures in PBEsol, corrected for its size, and set against HSE06's band edges", "program": "VASP 6.6.1, with our DFT code for the band edges and the permittivity, and pydefect 0.10.1 for the correction", "known_error": "Twenty-four acceptors' levels were 0.26 eV from measured ones on average, and mostly too deep; formation energies were 0.5 eV off for Schottky and Frenkel pairs, nearly all in halides, and a like calculation of neutral oxygen vacancies was 0.8 eV off."}, "notes": ["Charges from +3 to −1 were calculated, in a supercell of 50 atoms whose images lie 10.8 Å apart. There, at one mean-value k-point, away from Γ, VASP relaxed 13 defect structures with PBEsol, and then, with r²SCAN, the best at each charge that the defect held. A relaxation stops, often at its first step in the second functional, once it is predicted to gain under 4 meV more in the first or 8 meV in the second, and that gain is counted. One that runs out of steps may have up to 50 meV left. The size correction (after Kumagai and Oba) uses a static permittivity of 26, from our DFT code's perturbation theory with r²SCAN. That functional gives this crystal a direct gap of only 0.14 eV, so the permittivity is a rough one, from a coarse k-mesh that avoids the points of high symmetry.", "Only the nearest neighbours are listed, so longer bonds may be left out.", "The values leave out spin–orbit coupling.", "The remaining notes are on the crystal's structure and ground state.", "With spin–orbit coupling a gap in r²SCAN is usually too narrow, so it needn't be nearer the real one than the gap without."], "caution": "Some of these results are doubtful; see the notes after them.", "values": {"stable_charges": null, "transition_levels": null, "formation_energy_with_fermi_level_at_valence_band_top_eV": null, "formation_energy_with_fermi_level_in_mid_gap_eV": null}, "structure": {"cell": {"a": 4.817}, "sites": [["Ca", "3c", 0, 0.5, 0.5], ["Sn", "1a", 0, 0, 0], ["O", "1b", 0.5, 0.5, 0.5]], "relaxed_in": "r²SCAN", "starting_structure": "a measured one from the Crystallography Open Database"}, "ground_state": {"method": "r²SCAN", "program": "our DFT code", "energy_above_hull_meV_per_atom": 0, "magnetic_order": "none"}, "notes_on_the_results": {"notes": ["The band edges are HSE06's, by our DFT code, 0.4 eV apart. Aligned by the mean electrostatic potential, HSE06's valence-band top lies 0.14 eV below r²SCAN's, and its conduction-band bottom 0.09 eV above r²SCAN's, whose gap is 0.14 eV with the supercell's settings. Unless it is said below, a deep level stays put while those edges move, so its depth changes by that edge's shift.", "The defect's levels aren't settled, since at a charge of +3 the whole cell rearranged.", "The study goes on without counting those runs of the defect, so none of the numbers below is settled. That leaves no calculated state at a charge of +3, though one there may be stable. It may lie far lower, so any formation energy below may be far too high, and any charge beyond those that were calculated is a guess. As the Fermi level rises through the gap, the defect's charge goes from 0 to −1. (0/−1) lies 0.03 eV above the valence-band top and 0.34 eV below the conduction-band bottom.", "At a charge of −1, it has 12 Ca at 3.25 to 3.35 Å, where Sn had 12 Ca at 3.41 Å. At a charge of 0, with one unpaired electron and 50% of the atoms' spin on one B, it has 12 Ca at 3.28 to 3.40 Å, where Sn had 12 Ca at 3.41 Å.", "Formation energy, not settled: 2.47 eV with the Fermi level in mid-gap (2.62 eV at the valence-band top and 2.28 eV at the conduction-band bottom), under the conditions of growth that favour the defect most, with chemical potentials, counted from the elements at 0 K, of −0.58 eV for B and −2.60 eV for Sn, in equilibrium with elemental Ca, solid CaO from the Materials Project and solid CaB₄ from the Materials Project.", "At a charge of +3 and +1 at least one starting structure didn't settle, or rearranged the whole cell, and is left out.", "These further numbers aren't settled. A state at a charge of +3 isn't counted, since the whole cell rearranged. If it is counted, then by r²SCAN's own states, at +3, +1, 0 and −1, the uncounted state at a charge of +3 misses being stable by 2.54 eV.", "The remaining notes are on the crystal's structure and ground state.", "In r²SCAN, a gap as narrow as this crystal's is often half the real one, or less."]}, "run_times": {"this_property": ["Our DFT code, HSE06 single point (5 atoms, 128 k-points): 9 s on 16 vCPUs (AMD EPYC).", "Our DFT code, HSE06 single point with band energies, 4 runs (5 atoms, 128 k-points, bands at 2 k-points): 16 to 19 s each on 16 vCPUs (AMD EPYC), summing to 69 s.", "Our DFT code, r²SCAN single point with band energies (5 atoms, 256 k-points, bands at 4 k-points): 5 s on 4 vCPUs (AMD EPYC).", "Our DFT code, r²SCAN DFPT permittivity and Born charges with their ground state (5 atoms, 5×5×5 k-mesh): 31 s on 4 vCPUs (AMD EPYC).", "Our DFT code, r²SCAN DFPT Γ-point phonons with their ground state (5 atoms, 5×5×5 k-mesh): 1.7 min on 4 vCPUs (AMD EPYC).", "pydefect, finite-size charge corrections, 16 runs: 2 to 3 s each on 4 vCPUs (AMD EPYC), summing to 33 s.", "Its runs, timed or not, include those on the perfect crystal, and any on an element, but not those behind its hull of competing phases."]}}